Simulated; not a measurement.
{"formula": "YZr2", "space_group": "Cmcm", "property": "Bader charges", "method": {"name": "r²SCAN, with Bader's analysis of the density", "program": "our DFT code", "known_error": "In our tests on over 100 crystals, our DFT code's and VASP's mean charges of an element differed by 0.01 e in the median, and by about 0.3 e at most, in perchlorates, where our DFT code's match a calculation with all the electrons."}, "notes": ["Sites are numbered by element in the order of the structure's list, and are given only where an element's atoms differ by 0.05 e or more.", "A Bader charge is not an oxidation state: in a salt it's usually smaller, and in an alloy it also counts how the atoms share the space.", "Our own script averages the atoms' charges, and gives any maximum of the density on a bond between two like atoms of a non-metal or metalloid to those atoms.", "Electrons between the atoms, as in an electride, count as an atom's unless the density has a maximum there."], "caution": "The crystal's structure or ground state is in some doubt; see the notes after the results.", "values": {"mean_charges_e": {"Y": 0.76, "Zr": -0.38}, "charges_of_unlike_sites_e": {"Zr1": -0.46, "Zr2": -0.3}, "mean_basin_volumes_Å3": {"Y": 22.0, "Zr": 28.2}}, "structure": {"cell": {"a": 3.349, "b": 17.73, "c": 5.276}, "sites": [["Y", "4c", 0, 0.2156, 0.25], ["Zr", "4c", 0, 0.5508, 0.25], ["Zr", "4c", 0, 0.8973, 0.25]], "relaxed_in": "r²SCAN", "starting_structure": "a calculated one from the Alexandria database"}, "ground_state": {"method": "r²SCAN", "program": "our DFT code", "energy_above_hull_meV_per_atom": 93, "magnetic_order": "none"}, "notes_on_the_results": {"notes": ["The remaining notes are on the crystal's structure and ground state.", "Another structure of this formula, one from OQMD in space group Cmcm too but with its atoms arranged differently, lies 20 meV per atom below the crystal."]}, "run_times": {"this_property": ["Our DFT code, r²SCAN single point with Bader charges (6 atoms, 560 k-points): 26 s on 4 vCPUs (Intel Xeon)."]}}